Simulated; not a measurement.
{"material": "amorphous Sb₄₀S₃₂Se₂₈", "nominal_atomic_percent": {"S": 32.0, "Sb": 40.0, "Se": 28.0}, "how_its_cells_were_made": "A learned potential (a NEP) cooled 6 melts of about 100 atoms (starting temperature 1200 K) at 0.7 K/ps, under 0.3 GPa, and another, PET-MAD, annealed them. VASP, in r²SCAN+rVV10 without spin, then relaxed each glass's atoms and volume at 0 K. The melts were cooled under a load, which was chosen to bring six trial glasses near their measured densities. So fast a quench leaves more disorder than a real glass has, and the composition may really crystallise or unmix.", "cell": "Number 4 of 6. One cell's values scatter about the glass's.", "atoms_in_the_cell": {"S": 32, "Sb": 40, "Se": 28}, "structure": {"method": "A learned potential's quench, last relaxed in r²SCAN+rVV10 by our DFT code.", "cubic_cell_side_angstrom": 14.165, "positions_angstrom": {"S": [[3.76, 12.12, 7.26], [5.82, 0.29, 1.27], [5.53, 11.02, 2.16], [9.33, 0.24, 9.35], [10.18, 11.04, 10.21], [7.32, 5.71, 9.26], [12.95, 1.5, 0.05], [9.9, 13.81, 5.34], [7.12, 9.72, 10.91], [11.91, 1.76, 7.66], [11.79, 6.88, 0.62], [12.75, 9.49, 8.56], [3.29, 2.23, 11.21], [7.98, 13.04, 12.58], [3.46, 13.1, 3.95], [1.41, 7.36, 7.77], [10.66, 7.66, 3.84], [5.4, 14.0, 9.78], [5.14, 4.87, 12.55], [5.13, 8.61, 7.62], [9.43, 2.0, 0.19], [0.9, 7.43, 1.97], [12.82, 13.78, 10.64], [3.94, 4.98, 8.86], [2.32, 1.52, 0.77], [8.89, 12.83, 1.95], [7.79, 2.35, 11.3], [9.59, 9.71, 1.02], [9.09, 8.76, 7.67], [8.05, 1.97, 3.35], [12.34, 11.75, 13.98], [11.68, 8.73, 11.87]], "Sb": [[9.54, 2.1, 5.39], [7.33, 3.48, 13.48], [8.02, 12.14, 10.01], [12.34, 5.96, 3.09], [4.98, 7.07, 3.25], [9.54, 7.29, 1.63], [13.66, 11.22, 11.89], [5.77, 13.93, 12.45], [1.71, 11.4, 4.26], [13.24, 7.77, 10.32], [2.17, 6.41, 0.17], [14.14, 13.06, 0.84], [11.48, 13.62, 8.52], [0.44, 2.99, 1.3], [9.57, 10.78, 3.22], [7.35, 7.06, 7.08], [11.21, 14.09, 3.23], [5.37, 10.14, 5.62], [4.84, 10.04, 9.73], [0.93, 6.75, 5.41], [7.09, 13.86, 3.34], [13.67, 1.72, 11.74], [11.36, 7.13, 6.94], [6.54, 10.46, 14.09], [2.58, 4.59, 10.97], [14.07, 1.45, 6.5], [13.49, 9.1, 1.0], [3.89, 12.75, 1.52], [4.99, 2.44, 9.45], [5.78, 13.58, 7.24], [2.2, 13.14, 8.92], [2.16, 4.02, 7.44], [4.3, 2.95, 1.45], [6.08, 7.07, 12.02], [9.48, 8.64, 10.28], [6.14, 3.9, 4.64], [10.98, 3.92, 14.1], [9.04, 4.1, 8.64], [0.73, 9.68, 7.34], [9.83, 0.99, 11.93]], "Se": [[3.86, 7.98, 10.95], [12.05, 11.66, 3.47], [9.51, 5.28, 6.3], [13.03, 5.15, 5.9], [0.5, 3.91, 9.43], [10.63, 4.07, 2.66], [2.73, 4.91, 2.24], [3.08, 9.19, 4.69], [7.65, 2.28, 7.2], [11.47, 3.05, 11.22], [1.85, 10.73, 9.87], [1.49, 10.88, 1.68], [0.45, 4.6, 13.36], [3.46, 1.74, 7.4], [4.54, 11.62, 12.75], [1.25, 13.07, 12.76], [0.79, 9.1, 13.04], [4.54, 5.85, 5.53], [8.98, 5.43, 13.07], [11.42, 6.12, 9.33], [5.48, 8.09, 0.2], [4.25, 2.24, 3.95], [7.01, 8.49, 4.29], [13.65, 8.86, 4.98], [0.27, 13.09, 7.12], [6.57, 5.15, 2.36], [13.59, 0.98, 4.04], [7.51, 11.74, 7.25]]}}, "density": {"method": "The volume that VASP's r²SCAN+rVV10 gave after the learned potential's quench.", "known_error": "It was about 4% under the measured density in 32 chalcogenide glasses and films.", "g_per_cm3": 4.74}, "thermal_conductivity": {"method": "Calculated by the harmonic theory of Allen and Feldman, in r²SCAN+rVV10 without spin, by our plane-wave PAW DFT code. That relaxed the cell's atoms again at its volume, to 0.003 eV/Å, and found its force constants by perturbation theory, at 300 eV and Γ. They were interpolated to 4×4×4 wavevectors, with the long-ranged forces of the Born charges. A mode's diffusivity sums its couplings to the others by the heat flux, and we gave that sum's delta function a Gaussian's standard deviation of 0.4 meV, which is four spacings of the lower half of the modes. The modes have Bose–Einstein statistics, and the structure is frozen at every temperature. Anharmonicity, the long free paths of sound waves, any electrons' heat and a film's interfaces are left out.", "known_error": "It usually reads low, and it failed its check on changes. For about 35 chalcogenide glasses and films at room temperature, it gave a median of about 0.75 of the measured value, and 0.6 to 1.15 for eight in ten. Most bulk selenides read about 0.7, as did Ge₂Sb₂Te₅, the best-measured film, while one laboratory's films and two Te-rich glasses mostly read high. It followed the changes among bulk Ge–Ga–Se glasses, but among like tellurides it did worse than assuming none. Other temperatures are unchecked, and many such glasses soften or crystallise below 600 K.", "at_300_k_w_per_m_k": 0.196, "along_x_y_and_z_at_300_k_w_per_m_k": [0.188, 0.219, 0.181], "by_temperature_w_per_m_k": {"100 K": 0.167, "150 K": 0.183, "200 K": 0.19, "250 K": 0.194, "300 K": 0.196, "400 K": 0.199, "500 K": 0.2, "600 K": 0.2}}, "dielectric_response": {"method": "Perturbation theory in r²SCAN+rVV10 by our DFT code, on one shifted k-point, with the ions' part from the harmonic modes at Γ. One soft mode can dominate that part in a cell.", "known_error": "These weren't checked against measurements, and defect levels in a quenched cell's gap can inflate them. In 99 chalcogenide cells the electronic constant was a median 6% above that of a method in VASP, and the static one 9%. In this cell, the program warned that the k-points may be too few for this response.", "electronic_dielectric_constant": 9.92, "static_dielectric_constant": 35.6, "mean_born_charges_e": {"S": -2.38, "Sb": 3.49, "Se": -2.26}}, "run_times": ["r²SCAN+rVV10 relaxation, perturbation theory with a field and Allen–Feldman sums in our DFT code (100 atoms): 831 s on 16 vCPUs (AMD EPYC)."]}